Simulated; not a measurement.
{"formula": "MoFeGaC", "space_group": "P-3m1", "property": "electric field gradients and quadrupole couplings", "method": {"name": "r²SCAN", "program": "dft", "known_error": "In our tests on 74 crystals, none a known magnet or with a U, 83 quadrupole couplings lay typically 10% from the measured ones, but small ones can be far off, and in four salts with nearly degenerate d orbitals Fe's Mössbauer splittings were mostly 1.6 to 3 times too large."}, "notes": ["The gradients are for atoms at rest. Vzz is the tensor's principal value of largest size. A coupling is the size of eQVzz/h, for the isotope's tabulated quadrupole moment Q (Stone, IAEA, INDC(NDS)-0833, 2021). A site's number counts its element's sites in the structure's order.", "The remaining notes are on the crystal's structure and ground state.", "r²SCAN puts the magnetic metals Cr, Fe and Co too low in energy beside many of their compounds, so one that has been made can seem unstable, most of all where that element is among its competing phases.", "A non-collinear magnetic order, of which none was calculated, may be lower.", "r²SCAN can give a metal moments that are too large, or that the real one lacks, and can choose the wrong order."], "caution": "Some of these results are doubtful; see the notes after them.", "structure": {"cell": {"a": 2.962, "c": 12.594}, "sites": [["Mo", "2d", "1/3", "2/3", 0.0978], ["Fe", "2d", "1/3", "2/3", 0.4232], ["Ga", "2d", "1/3", "2/3", 0.7324], ["C", "1a", 0, 0, 0], ["C", "1b", 0, 0, 0.5]], "relaxed_in": "r²SCAN", "starting_structure": "a calculated one from the Open Quantum Materials Database"}, "values": {"sites": {"Mo": {"Vzz_1e21_V_per_m2": 2.33, "asymmetry": 0.13, "isotope": "95Mo", "quadrupole_coupling_size_MHz": 1.24, "highest_NQR_line_MHz": 0.371}, "Fe": {"Vzz_1e21_V_per_m2": -3.42, "asymmetry": 0.01}, "Ga": {"Vzz_1e21_V_per_m2": -11.3, "asymmetry": 0.01, "Vzz_axis": "along c", "isotope": "69Ga", "quadrupole_coupling_size_MHz": 46.9, "highest_NQR_line_MHz": 23.5}, "C1": {"Vzz_1e21_V_per_m2": -0.04}, "C2": {"Vzz_1e21_V_per_m2": 0.47, "asymmetry": 0.73}}}, "ground_state": {"method": "r²SCAN", "program": "dft", "energy_above_hull_meV_per_atom": 165, "magnetic_order": "antiferromagnetic"}, "notes_on_the_results": {"notes": ["Among the atoms of Ga, Vzz lies along 2 different directions.", "By Löwdin's projections, Ga's p orbital along the axis of Vzz holds 0.96 electrons, and the two across it 0.66 each on average. These counts move charge from anions to cations, so they compare only between sites with like neighbours, and to about 0.03 electron. In our tests such counts followed large changes of a gradient, but not always those of about 10%.", "At Mo, Fe, C1 and C2, a coarser mesh of k-points may change the gradient by up to a quarter, or by 0.04 × 10²¹ V/m² where it is small.", "At C1 the asymmetry comes out as 0.72. Only Vzz is given as a value, and it shows only that the gradient is near zero, since in a metal so small a one may be mostly the k-mesh's noise.", "The gradients are those of the magnetic state, whose order, uneven filling of the orbitals or slight distortion can give a site a gradient or an asymmetry that the structure's symmetry forbids. Where it makes a site's atoms differ, the largest is given. Vzz runs from +1.93 to +2.33 at Mo, from −3.42 to +2.31 at Fe and from +0.37 to +0.47 at C2. An NQR line leaves out the hyperfine field of that order, which would split it.", "The remaining notes are on the crystal's structure and ground state.", "In its magnetic order, a distortion strains the crystal by up to 0.2% and shifts atoms by up to 0.02 Å, which is averaged out in the structure that is given."]}, "run_times": {"this_property": ["r²SCAN single point with electric field gradients, 2 runs (32 atoms, spin-polarised): 85 s (260 k-points) and 3.7 min (144 k-points) on 16 vCPUs.", "r²SCAN single point (32 atoms, 288 k-points, spin-polarised): 9.3 min on 16 vCPUs (Intel Xeon).", "Together these used 3.8 vCPU-hours."]}}